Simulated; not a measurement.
{"material": "amorphous SiO₂/largely crystalline HfO₂ with an oxide layer of 75% Ge and 25% Dy", "family": "dipole layers between amorphous silica and largely crystalline hafnia", "design": {"dopant": "Dy", "codopant": "Ge", "share": 75}, "added_cations_1e14_per_cm2": {"Dy": 1.81, "Ge": 5.44}, "method": "Learned potentials made this structure. NEP89 quenched the two films, and PET-MAD relaxed them, and then, with every mass set to 25 u, melted the middle of the stack at 5000 K, held it at 3200 K for 4.5 ps, cooled it to 1400 K in 9 ps and then to 100 K, and relaxed it. r²SCAN in our DFT code at 500 eV (PAW, Γ point, dipole correction) then relaxed it for up to 12 steps, towards 0.12 eV/Å. Atoms tagged 0 stayed where the potentials put them, and those tagged 2 moved as one body. The undoped stacks' and crystalline oxides' values were calculated beforehand in our DFT code, with the same PAW files. A threshold shift is the vacuum step of a blank, which is the same stack with a layer of HfO₂, less this stack's. The learned potential is poor for open 4f shells, so it melted Y in place of Dy, and only the DFT relaxation tells the two apart. There Dy is trivalent, with its 4f electrons held in the core, so their levels are left out of the gap.", "check_against_measurements": "This method missed its check: for six elements, differences between mean shifts were 0.32 V off, where 0.25 was allowed and predicting no change gives 0.44. That supports a large change's direction, and not its size. The other quantities are unchecked. Measured with Dy alone, in other stacks: about −0.25 V from a 1 nm cap, of which an unknown share reached the interface (Van Elshocht et al., Journal of Vacuum Science and Technology B 27, 209, 2009). No measured shift was compared for Ge.", "limits": "There is no silicon channel, gate metal or fixed charge, and the layer was put at the interface by hand. The potentials have no explicit long-range electrostatics. PET-MAD's energies favour large dipoles more than r²SCAN's do, so it probably exaggerates differences between layers. The slab's free faces can set its gap. The melt's height is fixed by an assumed volume for each oxide, which the added thickness mostly repeats.", "note": "This is one small glass. Its step scatters from glass to glass by 0.6 to 1.2 V, depending on the layer, so only the mean of many is a prediction. A state's shares are as our DFT code divides it among the atoms, and another division would give other shares.", "caution": "Some of these results are doubtful; see the notes after them.", "zero_of_the_shifts": "The blank only adds HfO₂ to HfO₂, which should shift nothing, yet its vacuum step lies 0.26 ± 0.05 V from that of the stack with no layer, for an unknown cause. So the zero of these shifts is unsure by about that much, and those from the blank were mostly more negative than the measured ones. This layer's mean shift is negative from the blank and positive from the stack with no layer, so the calculation doesn't show which way it moves a threshold.", "threshold_shift_of_all_cells_V": {"mean": -0.14, "standard_error": 0.072, "cells": 127, "mean_from_the_stack_with_no_layer": 0.128}, "r2SCAN": {"vacuum_step_hafnia_less_silica_eV": -1.494, "slab_gap_eV": 4.177, "highest_filled_state_shares": {"O": 0.94, "Si": 0.0, "Hf": 0.04, "Ge": 0.01, "Dy": 0.01}, "lowest_empty_state_shares": {"O": 0.6, "Si": 0.05, "Hf": 0.09, "Ge": 0.25, "Dy": 0.01}, "threshold_shift_V": -0.331, "largest_force_left_eV_per_angstrom": 0.084, "dopants": {"Dy": {"effective_coordination_number": 5.83, "oxygen_bond_angstrom": 2.279, "share_of_its_oxygens_on_Si": 0.17, "share_of_its_oxygens_on_Hf": 0.67}, "Ge": {"effective_coordination_number": 3.94, "oxygen_bond_angstrom": 1.753, "share_of_its_oxygens_on_Si": 0.5, "share_of_its_oxygens_on_Hf": 0.32}}, "Si_O_Si_bridges": 42, "oxygens_on_one_Si": 12, "O_O_bonds": 0}, "structure_from_the_learned_potentials": {"cell_angstrom": [10.5, 10.5, 29.0], "elements": "O Si O O O O O O Si Si O O O Si O O O Si O O Si O O O Si Si O Si Si Si Si O O O O O O Si Si O Si O Si O O O O O Si Si O O O Si O O O Si O O Si O Si O O Si Si O O O O O Hf O O O Hf O O O O O O O O O Hf O Hf O O O O O O O Hf O O O O O Hf O Hf O O O Hf O Hf Hf Hf O O O Hf O Hf Hf O O O Hf Hf O Hf O Hf O O Hf O O O Hf O Hf Hf Hf O Hf O O Ge O Ge O O Ge O Ge O O O O O Ge Ge O O Dy Dy O O O O", "tags": "11000011000111110101000110110001100010001001010111000100100101010110100021211122221122221212212211122111121222221212111121122122212211111212211111111111111111111111111", "positions_angstrom": [[9.008, 4.154, 12.387], [0.827, 1.076, 9.301], [7.84, 9.416, 5.684], [8.157, 5.403, 7.473], [1.144, 0.239, 5.93], [3.814, 4.537, 5.671], [6.322, 8.529, 10.248], [6.664, 0.805, 9.776], [5.002, 1.686, 6.206], [2.759, 5.348, 6.633], [5.724, 2.92, 5.46], [3.519, 9.696, 12.467], [4.314, 10.179, 9.801], [3.113, 9.974, 14.039], [7.427, 6.103, 11.212], [5.423, 7.238, 12.445], [7.448, 3.324, 8.981], [8.925, 5.451, 11.367], [1.737, 1.59, 8.052], [1.578, 10.482, 13.988], [8.158, 5.497, 5.845], [0.932, 2.723, 5.732], [3.029, 6.828, 6.052], [9.312, 4.955, 9.862], [9.452, 8.29, 11.761], [9.995, 9.21, 8.736], [9.7, 8.61, 10.193], [1.952, 2.906, 11.308], [6.322, 9.556, 6.25], [4.019, 7.942, 6.668], [8.679, 4.283, 8.523], [5.04, 5.554, 10.068], [9.859, 6.696, 11.909], [1.177, 5.092, 6.532], [6.14, 9.698, 7.867], [0.122, 8.522, 5.687], [3.025, 1.726, 11.634], [4.744, 5.787, 8.53], [5.435, 4.437, 5.914], [9.903, 0.354, 8.785], [4.755, 5.984, 13.274], [5.652, 0.36, 5.589], [0.051, 3.935, 6.31], [4.926, 4.591, 12.432], [9.838, 3.474, 7.705], [5.235, 2.95, 10.24], [8.956, 8.503, 7.723], [1.599, 10.433, 10.205], [10.472, 10.45, 13.85], [6.22, 2.255, 9.143], [4.578, 7.365, 8.104], [5.369, 8.294, 5.836], [9.338, 4.465, 5.356], [6.706, 7.555, 11.508], [8.583, 6.984, 5.445], [2.973, 9.179, 6.577], [0.77, 2.38, 10.295], [1.333, 9.26, 6.534], [5.412, 1.902, 7.751], [2.908, 4.101, 10.774], [9.041, 8.372, 6.101], [5.574, 2.323, 15.999], [1.845, 1.586, 6.433], [7.895, 8.409, 12.227], [5.596, 4.886, 7.477], [4.522, 4.235, 10.904], [5.882, 9.887, 9.453], [3.397, 1.702, 6.023], [9.876, 1.459, 13.54], [3.217, 5.222, 8.216], [0.969, 8.95, 8.091], [6.674, 5.241, 5.216], [6.487, 7.795, 23.358], [6.963, 0.701, 18.152], [10.443, 6.056, 23.731], [1.446, 5.992, 19.973], [8.201, 9.617, 18.498], [9.368, 2.644, 20.032], [2.385, 9.552, 23.778], [5.19, 9.544, 23.728], [2.704, 4.297, 21.954], [10.484, 4.308, 21.768], [4.07, 9.658, 20.127], [6.575, 2.453, 19.916], [2.386, 6.046, 23.772], [7.96, 0.798, 21.967], [6.486, 0.795, 23.354], [7.632, 9.548, 23.784], [0.33, 4.374, 19.634], [10.49, 0.799, 21.771], [3.124, 6.18, 13.505], [10.436, 2.559, 23.722], [2.709, 0.797, 21.963], [4.361, 8.246, 18.049], [5.24, 7.789, 21.769], [7.962, 7.802, 21.973], [2.78, 9.571, 18.381], [4.157, 6.048, 20.032], [8.302, 2.78, 16.425], [5.233, 4.294, 21.762], [2.38, 2.551, 23.773], [9.497, 0.758, 18.211], [5.504, 0.696, 19.673], [6.761, 6.049, 20.039], [2.883, 2.58, 18.564], [10.492, 7.813, 21.778], [5.677, 6.09, 17.755], [7.956, 4.303, 21.961], [3.824, 6.046, 22.245], [7.627, 2.548, 23.773], [9.074, 6.052, 22.257], [1.236, 4.3, 23.351], [2.995, 5.969, 18.335], [5.239, 0.791, 21.767], [1.354, 9.564, 19.878], [5.189, 6.04, 23.723], [5.597, 7.718, 19.599], [9.344, 9.435, 20.121], [0.368, 7.765, 19.671], [7.969, 6.015, 18.341], [5.185, 2.547, 23.72], [7.248, 7.9, 18.023], [3.303, 6.292, 16.317], [1.242, 7.802, 23.361], [1.236, 0.801, 23.356], [5.501, 5.903, 14.705], [3.825, 9.548, 22.25], [7.632, 6.045, 23.782], [9.069, 2.552, 22.248], [7.141, 4.157, 18.303], [10.442, 9.56, 23.742], [3.82, 2.548, 22.243], [4.086, 2.441, 20.129], [9.715, 4.614, 17.88], [6.651, 9.478, 19.912], [8.093, 2.328, 18.435], [8.012, 5.569, 16.202], [6.482, 4.296, 23.35], [0.339, 0.866, 19.693], [9.078, 9.552, 22.262], [2.71, 7.8, 21.966], [5.603, 4.314, 19.671], [1.396, 2.656, 20.0], [9.384, 6.19, 19.901], [10.16, 3.207, 13.354], [0.817, 7.324, 15.207], [5.115, 0.698, 16.16], [6.04, 9.755, 16.046], [9.874, 8.319, 17.701], [9.184, 4.246, 16.193], [3.488, 8.52, 14.76], [2.522, 7.01, 14.933], [3.913, 0.588, 14.858], [4.348, 3.989, 18.058], [10.222, 9.397, 12.633], [1.843, 9.534, 16.58], [1.794, 0.943, 18.264], [0.366, 8.738, 16.25], [3.146, 0.093, 11.02], [10.323, 4.064, 14.89], [1.841, 4.292, 18.122], [5.42, 7.705, 16.217], [5.914, 4.352, 16.309], [1.228, 3.427, 12.653], [9.862, 9.791, 15.228], [1.887, 7.658, 18.309], [4.276, 0.744, 17.86]]}, "structure_after_r2SCAN": {"cell_angstrom": [10.5, 10.5, 29.0], "elements": "O Si O O O O O O Si Si O O O Si O O O Si O O Si O O O Si Si O Si Si Si Si O O O O O O Si Si O Si O Si O O O O O Si Si O O O Si O O O Si O O Si O Si O O Si Si O O O O O Hf O O O Hf O O O O O O O O O Hf O Hf O O O O O O O Hf O O O O O Hf O Hf O O O Hf O Hf Hf Hf O O O Hf O Hf Hf O O O Hf Hf O Hf O Hf O O Hf O O O Hf O Hf Hf Hf O Hf O O Ge O Ge O O Ge O Ge O O O O O Ge Ge O O Dy Dy O O O O", "tags": "11000011000111110101000110110001100010001001010111000100100101010110100021211122221122221212212211122111121222221212111121122122212211111212211111111111111111111111111", "positions_angstrom": [[8.996, 4.207, 12.341], [0.816, 1.084, 9.291], [7.84, 9.416, 5.684], [8.157, 5.403, 7.473], [1.144, 0.239, 5.93], [3.814, 4.537, 5.671], [6.371, 8.576, 10.207], [6.682, 0.824, 9.769], [5.002, 1.686, 6.206], [2.759, 5.348, 6.633], [5.724, 2.92, 5.46], [3.555, 9.754, 12.39], [4.321, 10.207, 9.743], [3.125, 10.106, 13.936], [7.445, 6.151, 11.151], [5.383, 7.282, 12.294], [7.448, 3.324, 8.981], [8.937, 5.501, 11.328], [1.737, 1.59, 8.052], [1.582, 10.579, 13.825], [8.158, 5.497, 5.845], [0.932, 2.723, 5.732], [3.029, 6.828, 6.052], [9.329, 4.977, 9.838], [9.438, 8.322, 11.75], [9.995, 9.21, 8.736], [9.67, 8.607, 10.177], [1.96, 2.938, 11.236], [6.322, 9.556, 6.25], [4.019, 7.942, 6.668], [8.679, 4.283, 8.523], [5.064, 5.551, 10.054], [9.864, 6.734, 11.898], [1.177, 5.092, 6.532], [6.14, 9.698, 7.867], [0.122, 8.522, 5.687], [3.036, 1.764, 11.547], [4.744, 5.787, 8.53], [5.435, 4.437, 5.914], [9.903, 0.354, 8.785], [4.739, 6.056, 13.163], [5.652, 0.36, 5.589], [0.051, 3.935, 6.31], [4.893, 4.615, 12.406], [9.838, 3.474, 7.705], [5.237, 2.952, 10.235], [8.956, 8.503, 7.723], [1.592, 10.44, 10.182], [10.475, 10.555, 13.737], [6.22, 2.263, 9.138], [4.578, 7.365, 8.104], [5.369, 8.294, 5.836], [9.338, 4.465, 5.356], [6.722, 7.594, 11.453], [8.583, 6.984, 5.445], [2.973, 9.179, 6.577], [0.751, 2.396, 10.266], [1.333, 9.26, 6.534], [5.412, 1.902, 7.751], [2.91, 4.131, 10.695], [9.041, 8.372, 6.101], [5.628, 2.526, 15.743], [1.845, 1.586, 6.433], [7.884, 8.422, 12.239], [5.596, 4.886, 7.477], [4.518, 4.242, 10.876], [5.894, 9.92, 9.438], [3.397, 1.702, 6.023], [9.877, 1.555, 13.435], [3.217, 5.222, 8.216], [0.969, 8.95, 8.091], [6.674, 5.241, 5.216], [6.567, 8.043, 23.124], [7.019, 0.941, 17.913], [10.523, 6.305, 23.497], [1.527, 6.222, 19.765], [8.252, 9.86, 18.276], [9.448, 2.895, 19.785], [2.465, 9.801, 23.544], [5.27, 9.792, 23.494], [2.783, 4.546, 21.72], [10.564, 4.557, 21.534], [4.144, 9.902, 19.891], [6.65, 2.697, 19.676], [2.466, 6.295, 23.538], [8.039, 1.047, 21.733], [6.565, 1.044, 23.12], [7.711, 9.797, 23.55], [0.406, 4.606, 19.411], [10.57, 1.048, 21.537], [3.12, 6.302, 13.38], [10.515, 2.808, 23.488], [2.789, 1.046, 21.729], [4.419, 8.455, 17.821], [5.32, 8.038, 21.536], [8.042, 8.051, 21.74], [2.845, 9.804, 18.159], [4.245, 6.292, 19.813], [8.296, 3.084, 16.209], [5.313, 4.543, 21.528], [2.459, 2.8, 23.539], [9.561, 0.995, 17.981], [5.569, 0.944, 19.442], [6.856, 6.331, 19.827], [2.957, 2.819, 18.336], [10.572, 8.062, 21.544], [5.789, 6.307, 17.566], [8.036, 4.552, 21.727], [3.904, 6.295, 22.011], [7.706, 2.797, 23.539], [9.154, 6.301, 22.024], [1.316, 4.549, 23.117], [3.044, 6.195, 18.151], [5.319, 1.039, 21.533], [1.423, 9.801, 19.641], [5.268, 6.288, 23.489], [5.667, 7.968, 19.372], [9.414, 9.683, 19.889], [0.439, 7.996, 19.462], [8.056, 6.294, 18.118], [5.264, 2.796, 23.486], [7.291, 8.163, 17.771], [3.363, 6.444, 16.157], [1.321, 8.051, 23.127], [1.316, 1.05, 23.122], [5.526, 6.06, 14.567], [3.905, 9.796, 22.016], [7.711, 6.294, 23.548], [9.149, 2.801, 22.014], [7.264, 4.424, 18.123], [10.521, 9.809, 23.508], [3.9, 2.797, 22.01], [4.152, 2.658, 19.899], [9.812, 4.904, 17.65], [6.728, 9.727, 19.69], [8.153, 2.561, 18.209], [8.095, 5.848, 15.977], [6.561, 4.545, 23.116], [0.415, 1.109, 19.456], [9.158, 9.801, 22.028], [2.79, 8.049, 21.732], [5.702, 4.592, 19.447], [1.477, 2.893, 19.778], [9.462, 6.422, 19.7], [10.192, 3.288, 13.263], [0.862, 7.468, 15.076], [5.174, 0.906, 15.932], [6.095, 9.966, 15.814], [9.914, 8.466, 17.536], [9.255, 4.517, 15.994], [3.532, 8.667, 14.672], [2.566, 7.162, 14.8], [3.902, 0.765, 14.705], [4.451, 4.217, 17.85], [10.198, 9.47, 12.562], [1.843, 9.763, 16.391], [1.871, 1.183, 18.042], [0.41, 8.882, 16.098], [3.151, 0.128, 10.952], [10.422, 4.201, 14.753], [1.909, 4.521, 17.907], [5.519, 7.902, 16.015], [6.026, 4.534, 16.124], [1.261, 3.488, 12.576], [9.86, 9.918, 15.117], [1.949, 7.887, 18.089], [4.351, 0.957, 17.632]]}, "notes_on_the_results": {"known_limit": "Where our DFT code holds a lanthanide's 4f shell in the core, it uses pslibrary's PAW files with an added f projector. That projector was set by agreement with VASP, so a repeat in VASP isn't wholly independent. "}, "run_times": ["melt and quench of 2 cells with the learned potential PET-MAD, 64 runs (167 atoms): 2,056 to 4,812 s each on 4 vCPUs (AMD EPYC, Intel Xeon).", "r²SCAN relaxation in our DFT code, 127 runs (167 atoms): 103 to 2,742 s each on 16 vCPUs (AMD EPYC, Intel Xeon).", "HSE06 single point in our DFT code, 4 runs (167 atoms): 572 to 2,752 s each on 16 vCPUs (AMD EPYC, Intel Xeon)."]}